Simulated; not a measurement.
{"formula": "La6RhIr2Au", "space_group": "R3", "property": "electric field gradients and quadrupole couplings", "method": {"name": "r²SCAN", "program": "dft", "known_error": "These runs use's own PAW data, which differ from the ground state's."}, "notes": ["The gradients are for atoms at rest. Vzz is the tensor's principal value of largest size. A coupling is the size of eQVzz/h, for the isotope's tabulated quadrupole moment Q (Stone, IAEA, INDC(NDS)-0833, 2021). A site's number counts its element's sites in the structure's order.", "Spin–orbit coupling is left out, which can move the gradients at and beside Ir and Au. In our tests it moved some heavy elements' by next to nothing, and Bi's in Bi₂Se₃ by over half."], "structure": {"cell": {"a": 7.345, "c": 20.221}, "sites": [["La", "9b", -0.0018, 0.3406, 0], ["La", "9b", 0.041, 0.6954, 0.8289], ["Rh", "3a", 0, 0, 0.0722], ["Ir", "3a", 0, 0, 0.2554], ["Ir", "3a", 0, 0, 0.75], ["Au", "3a", 0, 0, 0.568]], "relaxed_in": "r²SCAN", "starting_structure": "a calculated one from the Alexandria database"}, "values": {"sites": {"La1": {"Vzz_1e21_V_per_m2": 7.5, "asymmetry": 0.32, "isotope": "139La", "quadrupole_coupling_size_MHz": 37.3, "highest_NQR_line_MHz": 7.92}, "La2": {"Vzz_1e21_V_per_m2": 7.58, "asymmetry": 0.69, "isotope": "139La", "quadrupole_coupling_size_MHz": 37.7, "highest_NQR_line_MHz": 7.68}, "Rh": {"Vzz_1e21_V_per_m2": -1.97, "asymmetry": 0.0}, "Ir1": {"Vzz_1e21_V_per_m2": 3.14, "asymmetry": 0.0, "isotope": "191Ir", "quadrupole_coupling_size_MHz": 62.1, "highest_NQR_line_MHz": 31.0}, "Ir2": {"Vzz_1e21_V_per_m2": -3.29, "asymmetry": 0.0, "isotope": "191Ir", "quadrupole_coupling_size_MHz": 64.8, "highest_NQR_line_MHz": 32.4}, "Au": {"Vzz_1e21_V_per_m2": -2.58, "asymmetry": 0.0, "Vzz_axis": "along c", "isotope": "197Au", "quadrupole_coupling_size_MHz": 34.1, "highest_NQR_line_MHz": 17.0}}}, "ground_state": {"method": "r²SCAN", "program": "dft", "energy_above_hull_meV_per_atom": 60, "magnetic_order": "none"}, "notes_on_the_results": {"notes": ["By Löwdin's projections in the DFT code, Au's d orbitals hold 9.59 electrons, and dxy + dx²−y² − (dxz + dyz)/2 − dz² is −0.01, with z along the axis of Vzz. These counts move charge from anions to cations, so they compare only between sites with like neighbours, and to about 0.03 electron. A positive imbalance makes Vzz more positive, but uneven p orbitals, which aren't counted, often outweigh it.", "The gradient at Au is less sure than the known error says. Those of linear gold(I) were 11 to 38% too small, and those of square-planar gold(III) up to 1.9 mm/s off, most of all where the measured one is near zero.", "The gradient at Ir1 and Ir2 is less sure than the known error says.", "At La1, La2, Rh, Ir1 and Ir2, a coarser mesh of k-points may change the gradient by up to a quarter, or by 0.04 × 10²¹ V/m² where it is small."]}, "run_times": {"this_property": ["r²SCAN single point with electric field gradients (10 atoms, 11×11×11 k-mesh): 2.4 min on 16 vCPUs (Intel Xeon).", "r²SCAN single point with electric field gradients on a coarser k-mesh as a check (10 atoms, 9×9×9 k-mesh): 6.5 min on 4 vCPUs (Intel Xeon).", "r²SCAN single point (10 atoms, 324 k-points): 27 s on 16 vCPUs (AMD EPYC).", "Together these used 71 vCPU-minutes."]}}